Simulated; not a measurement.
{"formula": "Sr8Al7", "space_group": "P2_13", "property": "magnetic ground state among collinear orders", "method": {"name": "r²SCAN", "program": "dft", "known_error": "On metals with no moment on V to Ni or in an f shell in our tests, it told rightly whether a magnet has a net moment or is an antiferromagnet in 4 of 7, gave moments to 7 of 18 that have no magnetic order, and made weak magnets' moments several times too large. Its competing phases and elements may have used one too. Put on one zero, their energies agreed within 0.13 meV per atom in nine of ten, but about one magnetic run in fifty ended in another state."}, "notes": ["The moments are spins alone, and a site's is that within a sphere whose radius is about 0.4 of its atom's shortest bond.", "A label such as Sr1 counts that element's sites, in the structure's order."], "caution": "Some of these results are doubtful; see the notes after them.", "structure": {"cell": {"a": 12.759}, "sites": [["Sr", "4a", 0.065, 0.065, 0.065], ["Sr", "4a", 0.4366, 0.4366, 0.4366], ["Sr", "12b", 0.0467, 0.7719, 0.6877], ["Sr", "12b", 0.051, 0.7554, 0.1919], ["Al", "4a", 0.8193, 0.8193, 0.8193], ["Al", "12b", 0.0004, 0.3314, 0.0629], ["Al", "12b", 0.0052, 0.3263, 0.5583]], "relaxed_in": "r²SCAN", "starting_structure": "a calculated one from the Materials Project"}, "values": {"magnetic_order": "ferromagnetic", "kind_of_order_is_decided_in_this_method": false, "net_moment_μB_per_formula_unit": 2.86, "magnetisation_T": 0.064, "site_moments_μB": {"Sr1": 0.07, "Sr2": 0.07, "Sr3": 0.05, "Sr4": 0.08, "Al2": 0.08}, "spin_polarisation_at_fermi_level_percent": -1, "list_of_orders": [{"order": "parallel spins", "energy_meV_per_magnetic_atom": 0}, {"order": "no moments", "energy_meV_per_magnetic_atom": 18.5}]}, "ground_state": {"method": "r²SCAN", "program": "dft", "energy_above_hull_meV_per_atom": 0}, "notes_on_the_results": {"notes": ["By their coarse meshes of k-points, the list's energies can be several meV off.", "The polarisation is averaged over about 0.1 eV, and is negative since it favours the minority spin.", "The magnetic order is undecided, since a rougher run with opposed spins, which are slight within the atomic spheres, ended near or below parallel spins and wasn't followed up. The values are for the lowest of the other states. DFT often gives a metal weak moments that the real one lacks, so this one's may not be real.", "No state is clearly lower than this one, of those found from seven collinear starts. The list's distances and energies, per magnetic atom, are from rougher runs with fewer k-points, on the structure relaxed from parallel spins. With the two compared states relaxed and with the full k-points, the best other state lies 16.7 meV per magnetic atom higher. Most of the moment lies outside the spheres of the atoms that count as magnetic, so these energies aren't couplings between those atoms' spins. One rougher run, whose opposed spins are slight within the atomic spheres, ended 0.8 meV per magnetic atom below parallel spins, and isn't counted among the other states. So their lead may be smaller. The atoms that count as magnetic here are all of the Sr and 3/7 of the Al.", "The majority spin has a gap of 0.14 eV, with the Fermi level within 0.05 eV of its lower edge."]}}